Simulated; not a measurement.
{"material": "monolayer WSe₂ on Pt(100)", "family": "contacts to monolayer semiconductors", "design": {"channel": "WSe2", "contact": "Pt", "face": "(100)"}, "system": "monolayer WSe₂ on Pt(100)", "channel": "WSe₂", "contact": "Pt", "contact_structure": "fcc", "contact_face": "(100)", "method": "One unstrained sheet on a slab of the contact, relaxed in r²SCAN+rVV10 by our DFT code, with 0.1 eV of Gaussian smearing, from a structure that the learned potential PET-MAD had chosen and relaxed. The free sheet's HSE06 band edges, with spin–orbit shifts from r²SCAN in VASP, are placed by the electrostatic potential at the sheet's innermost atoms. The values are the cells' weighted mean.", "check_against_measurements": {"summary": "Against published spectra of 18 monolayers on clean conductors (such as those of Bruix et al.), hole barriers were 0.20 eV off (root mean square, and 0.64 at worst), and the change from one channel to another 0.13 eV off, while three monolayer transistors' electron barriers (Xing et al. and Liu et al.) were 0.16 to 0.63 eV under the calculated ones. The change from one contact to another is much less sure: in those spectra it was 0.23 eV off, no better than predicting no change (0.20), and in devices, mostly of thicker flakes that were calculated as one sheet, it was 0.34 eV off against 0.42, a gain that rests on one laboratory's series, with only 5 of 14 large calculated changes measured at half their size or more. One more measured contact gave no result, as its relaxation didn't settle. A later comparison, with one spectrum each of MoSSe, WSSe, PtTe₂, phosphorene, arsenene and PbI₂ (such as that of Sakano et al.), was worse: their hole barriers were 0.38 eV off (0.73 for phosphorene), and a change of channel 0.41 eV, against 0.73 for predicting none. Beyond those, only the dichalcogenides of Mo and W, PtSe₂, InSe and GaSe were compared. The other properties, the metallic compounds and most of the other contacts weren't.", "properties": {"electron barrier": {"bar": "missed, with an error of 0.23 eV in a change of contact in spectra, against 0.20 for predicting no change, though it met the bar in devices and, over all the spectra, for a change of channel", "least_change_taken_as_resolved": "0.45 eV"}, "hole barrier": {"bar": "missed, with an error of 0.23 eV in a change of contact in spectra, against 0.20 for predicting no change, though it met the bar in devices and, over all the spectra, for a change of channel", "least_change_taken_as_resolved": "0.45 eV"}}, "failed": {"a barrier's change between two contacts, against spectra": "an error in a change of 0.23 eV, against a bar of 0.40 and 0.20 for predicting no change, though it beat that against devices"}}, "limits": "This is an ideal, clean and static contact to an undoped sheet, unlike a metal that is evaporated straight onto one. The free sheet's edges are moved rigidly, which leaves out the contact's screening of the gap and the mixing of their states. Barriers read from transistors can be far lower. Only pure Fe, Co and Ni have spin, and no charge density wave is looked for. The sheet can shift one thin slab's work function by up to about 0.3 eV.", "caution": "Some of these results are doubtful; see the notes after them.", "definitions": "The electron barrier is the sheet's conduction edge less the Fermi level, and the hole barrier the Fermi level less its valence edge. The spacing is between the two facing planes of atoms. The work of separation parts the two without letting either relax.", "free_sheet": {"structure": "2H", "lattice_A": [3.299, 3.299], "ionisation_energy_eV": 5.229, "electron_affinity_eV": 3.48}, "values": {"electron_barrier_eV": 1.07, "hole_barrier_eV": 0.679, "work_function_of_slab_underside_eV": 5.792, "vacuum_level_change_on_adding_sheet_eV": -1.276, "rigid_work_of_separation_J_per_m2": 1.32, "spacing_between_outer_planes_A": 2.42}, "cells": [{"contact_thickness": "5 planes", "contact_strains": [0.0294, -0.0095], "area_A2": 47.12, "weight": 0.5, "values": {"electron_barrier_eV": 1.071, "hole_barrier_eV": 0.678, "work_function_of_slab_underside_eV": 5.785, "vacuum_level_change_on_adding_sheet_eV": -1.262, "rigid_work_of_separation_J_per_m2": 1.306, "spacing_between_outer_planes_A": 2.426}, "largest_force_eV_per_A": 0.029, "structure_from_learned_potential": {"cell_A": [[0.0, 5.714, 0.0], [-8.247, -2.857, 0.0], [0.0, 0.0, 27.505]], "symbols": ["W", "Se", "Se", "W", "Se", "Se", "W", "Se", "Se", "W", "Se", "Se", "W", "Se", "Se", "Pt", "Pt", "Pt", "Pt", "Pt", "Pt", "Pt", "Pt", "Pt", "Pt", "Pt", "Pt", "Pt", "Pt", "Pt", "Pt", "Pt", "Pt", "Pt", "Pt", "Pt", "Pt", "Pt", "Pt", "Pt", "Pt", "Pt", "Pt", "Pt", "Pt"], "positions_A": [[-6.876, 3.886, 18.834], [-6.875, 5.784, 20.503], [-6.876, 5.753, 17.124], [-3.582, 3.875, 18.836], [-3.576, 5.781, 20.505], [-3.554, 5.763, 17.163], [-5.228, 6.721, 18.828], [-5.23, 8.63, 20.504], [-5.238, 8.627, 17.192], [-0.277, 3.865, 18.828], [-0.274, 5.773, 20.504], [-0.266, 5.771, 17.191], [-1.924, 6.731, 18.836], [-1.928, 8.637, 20.504], [-1.952, 8.62, 17.164], [-0.019, -0.009, 14.782], [-2.781, -0.009, 14.764], [-5.512, -0.011, 14.712], [0.013, 2.846, 14.71], [-2.716, 2.848, 14.764], [-5.479, 2.849, 14.782], [-6.872, 1.428, 12.805], [-1.374, 4.285, 12.805], [-4.124, 4.285, 12.805], [-6.872, -1.428, 12.805], [-1.374, 1.428, 12.805], [-4.124, 1.428, 12.805], [-5.498, 0.0, 10.846], [0.0, 2.857, 10.846], [-2.749, 2.857, 10.846], [-5.498, 2.857, 10.846], [0.0, 0.0, 10.846], [-2.749, 0.0, 10.846], [-4.124, -1.428, 8.895], [-6.872, -1.428, 8.895], [-1.374, 1.428, 8.895], [-4.124, 1.428, 8.895], [-6.872, 1.428, 8.895], [-1.374, 4.285, 8.895], [-2.749, 2.857, 7.0], [-5.498, 2.857, 7.0], [0.0, 0.0, 7.0], [-2.749, 0.0, 7.0], [-5.498, 0.0, 7.0], [0.0, 2.857, 7.0]]}, "structure_after_dft": {"cell_A": [[0.0, 5.714, 0.0], [-8.247, -2.857, 0.0], [0.0, 0.0, 27.505]], "symbols": ["W", "Se", "Se", "W", "Se", "Se", "W", "Se", "Se", "W", "Se", "Se", "W", "Se", "Se", "Pt", "Pt", "Pt", "Pt", "Pt", "Pt", "Pt", "Pt", "Pt", "Pt", "Pt", "Pt", "Pt", "Pt", "Pt", "Pt", "Pt", "Pt", "Pt", "Pt", "Pt", "Pt", "Pt", "Pt", "Pt", "Pt", "Pt", "Pt", "Pt", "Pt"], "positions_A": [[-6.875, 3.911, 18.822], [-6.875, 5.801, 20.493], [-6.875, 5.775, 17.106], [-3.574, 3.893, 18.82], [-3.575, 5.796, 20.486], [-3.548, 5.78, 17.135], [-5.228, 6.729, 18.815], [-5.229, 8.645, 20.475], [-5.241, 8.643, 17.168], [-0.275, 3.872, 18.816], [-0.276, 5.789, 20.475], [-0.261, 5.786, 17.168], [-1.93, 6.75, 18.82], [-1.929, 8.653, 20.486], [-1.955, 8.637, 17.135], [-0.014, -0.016, 14.754], [-2.772, -0.019, 14.727], [-5.508, -0.015, 14.666], [0.011, 2.84, 14.668], [-2.726, 2.834, 14.729], [-5.485, 2.84, 14.754], [-6.872, 1.428, 12.761], [-1.374, 4.285, 12.761], [-4.124, 4.285, 12.761], [-6.872, -1.428, 12.761], [-1.374, 1.428, 12.761], [-4.124, 1.428, 12.761], [-5.498, 0.0, 10.851], [0.0, 2.857, 10.851], [-2.749, 2.857, 10.851], [-5.498, 2.857, 10.851], [0.0, 0.0, 10.851], [-2.749, 0.0, 10.851], [-4.124, -1.428, 8.945], [-6.872, -1.428, 8.945], [-1.374, 1.428, 8.945], [-4.124, 1.428, 8.945], [-6.872, 1.428, 8.945], [-1.374, 4.285, 8.945], [-2.749, 2.857, 7.064], [-5.498, 2.857, 7.064], [0.0, 0.0, 7.064], [-2.749, 0.0, 7.064], [-5.498, 0.0, 7.064], [0.0, 2.857, 7.064]]}}, {"contact_thickness": "6 planes", "contact_strains": [0.0294, -0.0095], "area_A2": 47.12, "weight": 0.5, "values": {"electron_barrier_eV": 1.069, "hole_barrier_eV": 0.68, "work_function_of_slab_underside_eV": 5.8, "vacuum_level_change_on_adding_sheet_eV": -1.289, "rigid_work_of_separation_J_per_m2": 1.335, "spacing_between_outer_planes_A": 2.414}, "largest_force_eV_per_A": 0.036, "structure_from_learned_potential": {"cell_A": [[0.0, 5.714, 0.0], [-8.247, -2.857, 0.0], [0.0, 0.0, 29.471]], "symbols": ["W", "Se", "Se", "W", "Se", "Se", "W", "Se", "Se", "W", "Se", "Se", "W", "Se", "Se", "Pt", "Pt", "Pt", "Pt", "Pt", "Pt", "Pt", "Pt", "Pt", "Pt", "Pt", "Pt", "Pt", "Pt", "Pt", "Pt", "Pt", "Pt", "Pt", "Pt", "Pt", "Pt", "Pt", "Pt", "Pt", "Pt", "Pt", "Pt", "Pt", "Pt", "Pt", "Pt", "Pt", "Pt", "Pt", "Pt"], "positions_A": [[-6.876, 3.886, 20.798], [-6.875, 5.784, 22.469], [-6.876, 5.754, 19.089], [-3.582, 3.876, 20.802], [-3.576, 5.782, 22.471], [-3.554, 5.764, 19.128], [-5.228, 6.722, 20.793], [-5.23, 8.631, 22.47], [-5.238, 8.628, 19.157], [-0.277, 3.866, 20.793], [-0.273, 5.774, 22.47], [-0.266, 5.771, 19.156], [-1.924, 6.732, 20.802], [-1.928, 8.638, 22.47], [-1.952, 8.621, 19.129], [-0.019, -0.009, 16.747], [-2.781, -0.008, 16.729], [-5.512, -0.012, 16.677], [0.013, 2.845, 16.674], [-2.717, 2.85, 16.729], [-5.479, 2.848, 16.747], [-6.872, 1.428, 14.771], [-1.374, 4.285, 14.771], [-4.124, 4.285, 14.771], [-6.872, -1.428, 14.771], [-1.374, 1.428, 14.771], [-4.124, 1.428, 14.771], [-5.498, 0.0, 12.808], [0.0, 2.857, 12.808], [-2.749, 2.857, 12.808], [-5.498, 2.857, 12.808], [0.0, 0.0, 12.808], [-2.749, 0.0, 12.808], [-4.124, -1.428, 10.848], [-6.872, -1.428, 10.848], [-1.374, 1.428, 10.848], [-4.124, 1.428, 10.848], [-6.872, 1.428, 10.848], [-1.374, 4.285, 10.848], [-2.749, 2.857, 8.895], [-5.498, 2.857, 8.895], [0.0, 0.0, 8.895], [-2.749, 0.0, 8.895], [-5.498, 0.0, 8.895], [0.0, 2.857, 8.895], [-1.374, 1.428, 7.0], [-4.124, 1.428, 7.0], [-6.872, 1.428, 7.0], [-1.374, 4.285, 7.0], [-4.124, -1.428, 7.0], [-6.872, -1.428, 7.0]]}, "structure_after_dft": {"cell_A": [[0.0, 5.714, 0.0], [-8.247, -2.857, 0.0], [0.0, 0.0, 29.471]], "symbols": ["W", "Se", "Se", "W", "Se", "Se", "W", "Se", "Se", "W", "Se", "Se", "W", "Se", "Se", "Pt", "Pt", "Pt", "Pt", "Pt", "Pt", "Pt", "Pt", "Pt", "Pt", "Pt", "Pt", "Pt", "Pt", "Pt", "Pt", "Pt", "Pt", "Pt", "Pt", "Pt", "Pt", "Pt", "Pt", "Pt", "Pt", "Pt", "Pt", "Pt", "Pt", "Pt", "Pt", "Pt", "Pt", "Pt", "Pt"], "positions_A": [[-6.876, 3.915, 20.768], [-6.875, 5.807, 22.438], [-6.875, 5.779, 19.049], [-3.575, 3.898, 20.768], [-3.575, 5.802, 22.432], [-3.547, 5.784, 19.082], [-5.228, 6.733, 20.762], [-5.229, 8.65, 22.421], [-5.241, 8.649, 19.117], [-0.275, 3.877, 20.762], [-0.275, 5.794, 22.421], [-0.262, 5.791, 19.116], [-1.929, 6.755, 20.767], [-1.929, 8.658, 22.432], [-1.956, 8.642, 19.083], [-0.014, -0.019, 16.709], [-2.773, -0.024, 16.687], [-5.509, -0.019, 16.63], [0.012, 2.836, 16.63], [-2.725, 2.828, 16.687], [-5.484, 2.835, 16.709], [-6.872, 1.428, 14.716], [-1.374, 4.285, 14.716], [-4.124, 4.285, 14.716], [-6.872, -1.428, 14.716], [-1.374, 1.428, 14.716], [-4.124, 1.428, 14.716], [-5.498, 0.0, 12.793], [0.0, 2.857, 12.793], [-2.749, 2.857, 12.793], [-5.498, 2.857, 12.793], [0.0, 0.0, 12.793], [-2.749, 0.0, 12.793], [-4.124, -1.428, 10.88], [-6.872, -1.428, 10.88], [-1.374, 1.428, 10.88], [-4.124, 1.428, 10.88], [-6.872, 1.428, 10.88], [-1.374, 4.285, 10.88], [-2.749, 2.857, 8.97], [-5.498, 2.857, 8.97], [0.0, 0.0, 8.97], [-2.749, 0.0, 8.97], [-5.498, 0.0, 8.97], [0.0, 2.857, 8.97], [-1.374, 1.428, 7.085], [-4.124, 1.428, 7.085], [-6.872, 1.428, 7.085], [-1.374, 4.285, 7.085], [-4.124, -1.428, 7.085], [-6.872, -1.428, 7.085]]}}], "notes_on_the_results": {"notes": ["the sheet is chemically bound, by over 1 J/m², so mixed states may lie in its gap, and the barriers only say where the free sheet's edges would lie"]}, "run_times": ["starting structure from the learned potential PET-MAD, 2 runs (45 to 51 atoms): 29 s each on 16 vCPUs (Intel Xeon).", "r²SCAN+rVV10 relaxation in our DFT code, 2 runs (45 to 51 atoms): 193 to 313 s each on 16 vCPUs (Intel Xeon).", "r²SCAN+rVV10 single point in our DFT code, 2 runs (45 to 51 atoms): 163 to 223 s each on 16 vCPUs (AMD EPYC, Intel Xeon).", "r²SCAN+rVV10 single points on the whole and its two parts in our DFT code (45 atoms): 110 s on 16 vCPUs (Intel Xeon).", "r²SCAN+rVV10 single points on the whole and its two parts in our DFT code (51 atoms): 422 s on 16 vCPUs (Intel Xeon)."]}